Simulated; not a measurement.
{"formula": "Sc3CoSn2", "space_group": "Pnma", "property": "magnetic ground state among collinear orders", "method": {"name": "r²SCAN", "program": "dft", "known_error": "On metals of V to Ni other than oxides and halides in our tests, it told rightly whether a magnet has a net moment or is an antiferromagnet in 82 of 96, made strong magnets' net moments 14% too large on average, and gave moments to 13 of 22 that have no magnetic order. Its competing phases and elements may have used any of our builds. Put on one zero, their energies agreed within 0.13 meV per atom in nine of ten, but about one magnetic run in fifty ended in another state."}, "notes": ["The moments are spins alone, and a site's is that within a sphere whose radius is about 0.4 of its atom's shortest bond.", "A label such as Sc1 counts that element's sites, in the structure's order.", "The values with spin–orbit coupling rest on a further run, with no atom moved and the spins started along c. All the others leave it out.", "r²SCAN puts the magnetic metals Cr, Fe and Co too low in energy beside many of their compounds, so one that has been made can seem unstable, most of all where that element is among its competing phases.", "Plain r²SCAN's moments in the antiferromagnetic metals that we tested were about right where the measured ones are large, but 1 to 2 μB too high where those are about 2 μB or less. Plain r²SCAN also gives moments, small or large, to many metals that have no magnetic order."], "caution": "Some of these results are doubtful; see the notes after them.", "structure": {"cell": {"a": 11.463, "b": 4.366, "c": 10.126}, "sites": [["Sc", "4c", 0.0536, 0.25, 0.1425], ["Sc", "4c", 0.2405, 0.25, 0.803], ["Sc", "4c", 0.3544, 0.25, 0.0737], ["Co", "4c", 0.119, 0.25, 0.391], ["Sn", "4c", 0.0011, 0.25, 0.667], ["Sn", "4c", 0.3223, 0.25, 0.5031]], "relaxed_in": "r²SCAN", "starting_structure": "a guess, made by putting other elements into a known structure and scaling its cell"}, "values": {"magnetic_order": "antiferromagnetic", "kind_of_order_is_decided_in_this_method": false, "net_moment_μB_per_formula_unit": 0.0, "site_moments_μB": {"Sc1": [0.09, -0.09], "Sc2": [0.25, -0.25], "Sc3": [0.18, -0.18], "Co": [1.21, -1.21]}, "with_spin_orbit": {"sizes_of_spin_moments_μB": {"Sc": {"from": 0.09, "to": 0.25}, "Co": 1.21}}, "without_it_on_the_same_k_points": {"sizes_of_spin_moments_μB": {"Sc": {"from": 0.09, "to": 0.25}, "Co": 1.21}}, "list_of_orders": [{"order": "the ground state's order (spins opposed in all of the Co–Co pairs at 4.16 Å, none at 4.36 Å and none at 6.28 Å)", "energy_meV_per_magnetic_atom": -0.7}, {"order": "parallel spins on Co", "energy_meV_per_magnetic_atom": 0}, {"order": "spins opposed in half of the Co–Co pairs at 4.16 Å, none at 4.36 Å and half at 6.28 Å", "energy_meV_per_magnetic_atom": 8.8}, {"order": "spins opposed in half of the Co–Co pairs at 4.16 Å, all at 4.36 Å and half at 6.28 Å", "energy_meV_per_magnetic_atom": 9.3}]}, "ground_state": {"method": "r²SCAN", "program": "dft", "energy_above_hull_meV_per_atom": 55}, "notes_on_the_results": {"notes": ["By their coarse meshes of k-points, the list's energies can be several meV off.", "The magnetic order is undecided, since the lowest states are too close to rank with confidence. The values are for one of them. Spins are opposed in all of the Co–Co pairs at 4.13 Å and in none at 4.37 Å. The spins form alternating (001) layers, 2.2 to 2.9 Å apart.", "This is the lowest state found from 12 collinear starts. The list's distances and energies, per Co, are from rougher runs with fewer k-points, on the structure relaxed from parallel spins. With the two compared states relaxed and with the full k-points, this state lies 1.0 meV per Co below the state whose large Co spins are parallel. The list leaves out further states, from +9.8 up."]}}